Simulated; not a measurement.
{"series": "On bare α-Fe₂O₃(01-12), one Fe atom takes one acac after another", "what_changes": "their number", "about": "These values are gathered from the members' own records, and the series may have further members that aren't given here. A pair of members is compared in the methods that have both. The methods disagree on it if two put it in opposite orders, each by more than any stated margin, and it's otherwise too close to tell if one is within that margin. Signs are counted likewise. A percentage is null where the mean size is within the margin. Agreement between methods doesn't show that they're right.", "quantities": [{"quantity": "the energy to take up the last ligand from its acid, in eV", "methods_and_checks": ["A model of a step in thermal atomic layer etching. Materials and reagents are varied systematically, so this pair needn't be a known or workable etch. Each value is the energy of its equation's right side less the left, so a large positive one is a very unfavourable step. What isn't in square brackets is a gas. Each gas is the one written molecule, though some would condense or form dimers, as those of Al and Ga do strongly. Plane-wave PAW DFT, with no zero-point terms. Learned potentials proposed the structures, r²SCAN+rVV10 converged them, and any other method is a single point on those. RPBE has no dispersion term, so can put a state that dispersion binds, as it does a large adsorbed molecule, far too high. This sort missed our check against whether acetylacetone etches oxide powders continuously, a little or not at all, which tests only an order. Over 9 cases, the energy of an atom's whole removal from one flat face in r²SCAN+rVV10 put 7 of 20 like pairs (35%) in the measured order, where the mark was 75% and chance gives 50%. So these energies alone don't tell which oxides an acid etches. No other acid was tested. Split afterwards, 4 of 6 pairs of one valence were right, but only 3 of the other 14. The likely reason is that these energies lack the entropy of the gas that is used up, and so favour a metal that takes more ligands. With two or more ligands on the atom, one search alone can miss a far lower form. "], "members": [{"member": "1", "note": "[surface] + Hacac → [Fe with 1 acac, 1 H]. acac is acetylacetonate. HSE06-D3(BJ) is less sure here.", "r²SCAN+rVV10": -2.18, "HSE06-D3(BJ)": -2.11, "rev-vdW-DF2": -1.52, "RPBE": -0.35, "ωB97M-V": -2.49}, {"member": "2", "note": "[Fe with 1 acac, 1 H] + Hacac → [Fe with 2 acac, 2 H]. With 2 acac, the Fe atom has moved 2.1 Å from its site, and is already partly removed. acac is acetylacetonate. By a learned potential, the surface with 2 acac on its Fe atom and 2 H on its O atoms is metastable by about 0.8 eV. HSE06-D3(BJ) is less sure here.", "r²SCAN+rVV10": -1.18, "HSE06-D3(BJ)": -1.21, "rev-vdW-DF2": -0.64, "RPBE": 0.36, "ωB97M-V": -1.53}, {"member": "3", "note": "[Fe with 2 acac, 2 H] + Hacac → [Fe with 3 acac, 3 H]. With 2 acac, the Fe atom has moved 2.1 Å from its site, and is already partly removed. With 3 acac, the Fe atom has moved 2.3 Å from its site, and is already partly removed. acac is acetylacetonate. By a learned potential, the surface with 2 acac on its Fe atom and 2 H on its O atoms is metastable by about 0.8 eV. HSE06-D3(BJ) is less sure here. Its own record lists a doubt.", "r²SCAN+rVV10": -1.55, "HSE06-D3(BJ)": -1.44, "rev-vdW-DF2": -0.95, "RPBE": 0.65}], "agreement": {"margin": 0.03, "all methods but RPBE": {"on_each_member's_sign": {"agree": 3, "disagree": 0}, "on_each_pair's_order": {"agree": 3, "disagree": 0}}, "all methods": {"on_each_member's_sign": {"agree": 1, "disagree": 2}, "on_each_pair's_order": {"agree": 2, "disagree": 1}}, "HSE06-D3(BJ) against r²SCAN+rVV10": {"on_each_member's_sign": {"agree": 3, "disagree": 0}, "on_each_pair's_order": {"agree": 3, "disagree": 0}, "mean_difference": 0.05, "mean_absolute_difference_as_percent_of_the_mean_size": 4.3, "mean_absolute_difference_in_changes_between_members_as_percent_of_their_mean_size": 14.0}, "rev-vdW-DF2 against r²SCAN+rVV10": {"on_each_member's_sign": {"agree": 3, "disagree": 0}, "on_each_pair's_order": {"agree": 3, "disagree": 0}, "mean_difference": 0.6, "mean_absolute_difference_as_percent_of_the_mean_size": 36.7, "mean_absolute_difference_in_changes_between_members_as_percent_of_their_mean_size": 12.0}, "ωB97M-V against r²SCAN+rVV10": {"on_each_member's_sign": {"agree": 2, "disagree": 0}, "on_each_pair's_order": {"agree": 1, "disagree": 0}, "mean_difference": -0.33, "mean_absolute_difference_as_percent_of_the_mean_size": 19.6, "mean_absolute_difference_in_changes_between_members_as_percent_of_their_mean_size": 4.0}, "RPBE against r²SCAN+rVV10": {"on_each_member's_sign": {"agree": 1, "disagree": 2}, "on_each_pair's_order": {"agree": 2, "disagree": 1}, "mean_difference": 1.86, "mean_absolute_difference_as_percent_of_the_mean_size": 113.4, "mean_absolute_difference_in_changes_between_members_as_percent_of_their_mean_size": 66.0}}}]}